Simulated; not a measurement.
{"formula": "Tl4PbTe3", "space_group": "I4/mcm", "property": "relaxed structure and ground state", "method": {"name": "SCAN", "program": "VASP 6.6.1", "in_general": "The crystal is relaxed with density functional theory in VASP, a plane-wave PAW code, using SCAN, a meta-GGA functional, with spin. DFT starts from a learned potential's guess (PET-MAD or PET-OMat) where that lies near the starting structure, and from the starting structure too where the guess goes far. A few collinear magnetic orders are tried wherever a moment survives, and the relaxation keeps the starting symmetry unless such an order lowers it. All this is at 0 K, for perfectly ordered crystals, without zero-point energy, spin–orbit coupling, a Hubbard U or long-range dispersion forces. VASP gives the energies, forces and stresses, and our own optimiser moves the atoms and the cell, with the stress corrected for the finite cutoff.", "caveats": ["Spin–orbit coupling, which is left out, may narrow or close this gap. In our tests on 186 insulators with lead, pooled over methods from PBE and r²SCAN to hybrids and G₀W₀, it took 0.3 eV off the gap in the median, and up to 1.4."]}, "values": {"volume_Å3_per_atom": 32.78, "density_g_per_cm3": 8.91, "formation_energy_eV_per_atom": -0.32, "band_gap_eV": 0.3, "least_direct_gap_eV": 0.3, "magnetic_order": "none"}, "structure": {"cell": {"a": 8.895, "c": 13.26}, "sites": [["Tl", "16l", 0.1465, 0.6465, 0.1586], ["Pb", "4c", 0, 0, 0], ["Te", "4a", 0, 0, 0.25], ["Te", "8h", 0.3344, 0.8344, 0]], "relaxed_in": "SCAN", "starting_structure": "a measured one from the Crystallography Open Database", "before_relaxation": {"space_group": "I4/mcm", "cell": {"a": 8.849, "c": 13.059}, "sites": [["Tl", "16l", 0.1476, 0.6476, 0.162], ["Pb", "4c", 0, 0, 0], ["Te", "4a", 0, 0, 0.25], ["Te", "8h", 0.336, 0.836, 0]]}}, "measured": ["Measured at an unlisted temperature: a = 8.849 Å and c = 13.059 Å (Inorganic Materials (USSR) 24, 1265, 1988; COD 1539243). The relaxed volume is 2.6% larger. In the measured cell, the relaxed fractional coordinates put every atom within 0.05 Å of its measured place."], "notes_on_the_results": {"notes": ["Relaxed Tl₄PbTe₃: space group I4/mcm, 16 atoms in the primitive cell, 32.78 Å³ per atom, 8.91 g/cm³", "Neighbours: Tl has 5 Te (1 at 3.16, 2 at 3.49 and 2 at 3.61 Å) and 4 Tl (3 at 3.56 and 1 at 3.69 Å). Pb has 6 Te (2 at 3.31 and 4 at 3.32 Å) [PbTe₆ octahedron]. Te1 has 2 Pb at 3.31 Å and 8 Tl at 3.61 Å. Te2 has 6 Tl (2 at 3.16 and 4 at 3.49 Å) and 2 Pb at 3.32 Å.", "Formation energy: −0.320 eV per atom, from hcp Tl (space group P6_3/mmc), fcc Pb (space group Fm-3m) and trigonal Te (space group P3_121).", "Magnetism: no moments survive from a start with parallel spins.", "Band gap (SCAN): 0.30 eV, direct, at Γ. Spin–orbit coupling, which is left out, may narrow or close this gap. In our tests on 186 insulators with lead, pooled over methods from PBE and r²SCAN to hybrids and G₀W₀, it took 0.3 eV off the gap in the median, and up to 1.4."]}, "run_times": {"this_calculation": ["VASP, SCAN single point (16 atoms, 2×2×2 k-mesh, spin-polarised, light settings): 8.2 min on 4 vCPUs (Intel Xeon).", "The learned potential PET-OMat, finite-difference Hessian to precondition DFT's relaxation, 2 runs (16 atoms): 9 to 10 s each on 4 vCPUs (Intel Xeon).", "VASP, SCAN relaxation, 2 runs (16 atoms): 7.7 min (3×3×3 k-mesh, 4 steps) and 10 min (75 k-points, 3 steps) on 16 vCPUs (AMD EPYC).", "VASP, SCAN single point with band energies (16 atoms, 75 k-points, bands at 37 k-points): 15 min on 16 vCPUs (AMD EPYC).", "Together these used 9.4 vCPU-hours."]}}